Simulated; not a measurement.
{"formula": "AcBeNpN3", "space_group": "P2_1/m", "property": "magnetic ground state among collinear orders", "method": {"name": "r²SCAN", "program": "dft", "known_error": "On compounds of Ce, Yb and the actinides in our tests, it told rightly whether a magnet has a net moment or is an antiferromagnet in 29 of 41, and gave moments to 30 of 43 that have no magnetic order."}, "notes": ["The moments are spins alone, and a site's is that within a sphere whose radius is about 0.4 of its atom's shortest bond.", "A label such as N2 counts that element's sites, in the structure's order.", "The values with spin–orbit coupling rest on a further run, with no atom moved and the spins started along c. All the others leave it out. A small change in an actinide's spin doesn't show that the coupling matters little.", "A partly filled 5f shell has several states in r²SCAN, and a calculation can end in one that is up to 0.1 eV per atom above the lowest, with another gap and another ranking of the magnetic orders. In our tests, r²SCAN's volumes for metals with moments on uranium, plutonium or americium ran from 6% too small to 15% too large.", "The moments on neptunium are the spins alone, without the orbital moment, which opposes the spin and is usually as large or larger. The real moments on neptunium, and their order, may be quite different, and in many such metals they vanish.", "The fillings of the 5f orbitals in these states weren't compared, so some of the difference between them may not be a coupling of the spins.", "DFT can miss strong correlation in the 5f bands of neptunium, so the real states at the Fermi level may be quite different.", "r²SCAN can give a metal moments that are too large, or that the real one lacks, and can choose the wrong order."], "caution": "Some of these results are doubtful; see the notes after them.", "values": {"magnetic_order": "antiferromagnetic", "kind_of_order_is_decided_in_this_method": true, "net_moment_μB_per_formula_unit": 0.0, "site_moments_μB": {"Np": [2.55, -2.55], "N2": [0.04, -0.04]}, "with_spin_orbit": {"sizes_of_spin_moments_μB": {"Np": 2.37}}, "without_it_on_the_same_k_points": {"sizes_of_spin_moments_μB": {"Np": 2.55}}, "list_of_orders": [{"order": "spins opposed in none of the Np–Np pairs at 3.46 Å, all at 3.52 Å, none at 7.19 Å and none at 7.47 Å", "energy_meV_per_magnetic_atom": -22}, {"order": "spins opposed in none of the Np–Np pairs at 3.46 Å, all at 3.52 Å, all at 7.19 Å and none at 7.47 Å", "energy_meV_per_magnetic_atom": -21}, {"order": "spins opposed in none of the Np–Np pairs at 3.46 Å, all at 3.52 Å, none at 7.19 Å and all at 7.47 Å", "energy_meV_per_magnetic_atom": -19.2}, {"order": "the ground state's order (spins opposed in all of the Np–Np pairs at 3.46 Å, half at 3.52 Å, all at 7.19 Å and none at 7.47 Å)", "energy_meV_per_magnetic_atom": -9.8}, {"order": "parallel spins", "energy_meV_per_magnetic_atom": 0}]}, "structure": {"cell": {"a": 7.181, "b": 3.486, "c": 7.485, "beta": 103.07}, "sites": [["Be", "2e", 0.1031, 0.25, 0.0679], ["Ac", "2e", 0.7261, 0.25, 0.1833], ["Np", "2e", 0.6777, 0.25, 0.6623], ["N", "2e", 0.3451, 0.25, 0.1239], ["N", "2e", 0.3528, 0.25, 0.5689], ["N", "2e", 0.9817, 0.25, 0.8486]], "relaxed_in": "r²SCAN", "starting_structure": "a calculated one from the Alexandria database"}, "ground_state": {"method": "r²SCAN", "program": "dft", "energy_above_hull_meV_per_atom": 38}, "notes_on_the_results": {"notes": ["By their coarse meshes of k-points, the list's energies can be several meV off.", "Spins are opposed in all of the Np–Np pairs at 3.49 Å and in half at 3.56 Å. The spins form alternating (110) layers, 3.1 Å apart.", "This is the lowest state found from 13 collinear starts. The list's distances and energies, per Np, are from rougher runs with fewer k-points, on the structure relaxed from parallel spins. With the two compared states relaxed and with the full k-points, this state lies 26 meV per Np below parallel spins. The order that is lowest in the list ends 14.3 meV per Np above this one. The list leaves out further states, from −8.7 up.", "This order ends lower than in the list, after a relaxation that shifts atoms by up to 0.04 Å.", "The ground state's bands, in r²SCAN, touch or overlap only slightly, and that functional can close a real gap.", "Spin–orbit coupling takes the ground state's density of states at the Fermi level from 0.03 to 0.07 per eV per atom."]}}